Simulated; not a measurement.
{"formula": "MgAgP", "space_group": "F-43m", "property": "large polarons", "method": {"name": "r²SCAN, by Fröhlich's model and Feynman's solution of it, from the band masses, the Born charges and the vibrations at Γ", "program": "dft", "known_error": "In our tests on six simple semiconductors and halides, the electrons' coupling lay within 20% of the value that follows from measurements in five (listed by Devreese, arXiv:cond-mat/0004497) and was half of it in CuCl (whose measured phonon we took from memory), and holes, edges of d or f bands and compounds of Pb, Bi or Po weren't tested."}, "notes": ["Masses are in electron masses, at the polar phonons' energy from each band edge, and α is the Fröhlich coupling. The model leaves out short-range forces, which can trap a carrier whatever its α."], "caution": "Some of these results are doubtful; see the notes after them.", "values": {"electron_frohlich_coupling": 0.178, "electron_polaron_binding_meV": 6.3, "electron_polaron_mass_m_e": 0.067, "hole_frohlich_coupling": 0.465, "hole_polaron_binding_meV": 16, "hole_polaron_mass_m_e": 0.48, "mean_longitudinal_polar_phonon_meV": 35}, "structure": {"cell": {"a": 6.103}, "sites": [["Mg", "4a", 0, 0, 0], ["Ag", "4b", 0.5, 0.5, 0.5], ["P", "4c", 0.25, 0.25, 0.25]], "relaxed_in": "r²SCAN", "starting_structure": "a calculated one from the Alexandria database"}, "ground_state": {"method": "r²SCAN", "program": "dft", "energy_above_hull_meV_per_atom": 73, "magnetic_order": "none"}, "notes_on_the_results": {"notes": ["ε∞ is 11.85 and ε₀ is 20.3, and 1/ε∞ − 1/ε₀, as a mean over directions, is 0.0351. The longitudinal polar modes that screen most lie between 16 and 41 meV.", "Electrons, at Γ: the conductivity mass is 0.065, and α uses ⟨√m⟩² = 0.065. Summed over the polar modes, α is 0.18, and with a mean phonon of 35 meV the length √(ħ/2mω) is 41.1 Å. The polaron is bound by 6.3 meV, and its mass is 0.067.", "Holes, at Γ: the conductivity mass is 0.44, and α uses ⟨√m⟩² = 0.44, over 3 bands. Summed over the polar modes, α is 0.46, and with a mean phonon of 35 meV the length √(ħ/2mω) is 15.8 Å. The polaron is bound by 16.3 meV, and its mass is 0.48. With the band's anisotropy, the coupling is taken to add to the polaron's mass as α = 0.52 would in a round band. By direction and band, the masses run from about 0.057 to 2.4 or more, so one mass stands for them only roughly.", "With so narrow a calculated gap, ε∞ and a light band's mass can be far off, and the polarons' values with them.", "The remaining notes are on the crystal's structure and ground state.", "In r²SCAN, a gap as narrow as this crystal's is often half the real one, or less."]}, "run_times": {"this_property": ["r²SCAN DFPT Γ-point phonons, permittivity and Born charges with their ground state (3 atoms, 9×9×9 k-mesh, further k-points of its own for the field's response): 29 s on 4 vCPUs (Intel Xeon).", "r²SCAN single point with band energies (3 atoms, 7×7×7 k-mesh, bands at 49 k-points): 6 s on 4 vCPUs (Intel Xeon).", "Together these used 2.3 vCPU-minutes."]}}